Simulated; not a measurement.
{"series": "The ions of MoClX (X doubly bound), in the gas", "what_changes": "the ligand X", "about": "These values are gathered from the members' own records, and the series may have further members that aren't given here. A pair of members is compared in the methods that have both. The methods disagree on it if two put it in opposite orders, each by more than any stated margin, and it's otherwise too close to tell if one is within that margin. Signs are counted likewise. A percentage is null where the mean size is within the margin. Agreement between methods doesn't show that they're right.", "quantities": [{"quantity": "the vertical ionisation energy, in eV", "methods_and_checks": ["Single points in PySCF, in a triple-zeta basis with diffuse functions (quadruple zeta for CCSD(T)), on ωB97X-D3(BJ) structures, with a shared spin–orbit shift and, unless the value is vertical, zero-point energy. A member may never have been made. The check that follows covers only the members that are marked as within it. On 24 measured vertical ionisation energies of transition metals' compounds (d⁰ and d¹⁰ halides and oxides, metallocenes and two carbonyls), ωB97M-V is off by a mean of 0.22 eV (2.3%), which passes the limit of 5% that was set beforehand, as do its trends."], "members": [{"member": "MoOCl (X = O)", "ωB97M-V": 8.44, "PBE0-D3(BJ)": 8.52, "r²SCAN-D4": 8.55, "B2GP-PLYP-D3(BJ)": 8.36, "CCSD(T)": 8.47}, {"member": "MoSCl (X = S)", "note": "In the reference determinant of CCSD(T), MoSCl⁺ at the neutral's structure is a mixture of spins (⟨S²⟩ is 2.27, against 2.00 for a pure triplet), which makes CCSD(T) and B2GP-PLYP-D3(BJ) less sure.", "ωB97M-V": 8.57, "PBE0-D3(BJ)": 8.6, "r²SCAN-D4": 8.6, "B2GP-PLYP-D3(BJ)": 8.63, "CCSD(T)": 8.6}, {"member": "Mo(NtBu)Cl (X = NtBu, tert-butylimido)", "note": "In the reference determinant of CCSD(T), Mo(NtBu)Cl⁺ at the neutral's structure is a mixture of spins (⟨S²⟩ is 2.17, against 2.00 for a pure triplet), which makes CCSD(T) and B2GP-PLYP-D3(BJ) less sure.", "ωB97M-V": 7.78, "PBE0-D3(BJ)": 7.83, "r²SCAN-D4": 7.91, "B2GP-PLYP-D3(BJ)": 7.98, "CCSD(T)": 7.94}], "agreement": {"margin": 0.05, "all methods": {"on_each_member's_sign": {"agree": 3, "disagree": 0}, "on_each_pair's_order": {"agree": 2, "disagree": 0, "too_close_to_tell": 1}}, "PBE0-D3(BJ) against ωB97M-V": {"on_each_member's_sign": {"agree": 3, "disagree": 0}, "on_each_pair's_order": {"agree": 3, "disagree": 0}, "mean_difference": 0.0533, "mean_absolute_difference_as_percent_of_the_mean_size": 0.6, "mean_absolute_difference_in_changes_between_members_as_percent_of_their_mean_size": 6.3}, "r²SCAN-D4 against ωB97M-V": {"on_each_member's_sign": {"agree": 3, "disagree": 0}, "on_each_pair's_order": {"agree": 2, "disagree": 0, "too_close_to_tell": 1}, "mean_difference": 0.09, "mean_absolute_difference_as_percent_of_the_mean_size": 1.1, "mean_absolute_difference_in_changes_between_members_as_percent_of_their_mean_size": 12.7}, "B2GP-PLYP-D3(BJ) against ωB97M-V": {"on_each_member's_sign": {"agree": 3, "disagree": 0}, "on_each_pair's_order": {"agree": 3, "disagree": 0}, "mean_difference": 0.06, "mean_absolute_difference_as_percent_of_the_mean_size": 1.4, "mean_absolute_difference_in_changes_between_members_as_percent_of_their_mean_size": 35.4}, "CCSD(T) against ωB97M-V": {"on_each_member's_sign": {"agree": 3, "disagree": 0}, "on_each_pair's_order": {"agree": 3, "disagree": 0}, "mean_difference": 0.0733, "mean_absolute_difference_as_percent_of_the_mean_size": 0.9, "mean_absolute_difference_in_changes_between_members_as_percent_of_their_mean_size": 16.5}}}, {"quantity": "the adiabatic ionisation energy, in eV", "methods_and_checks": ["Single points in PySCF, in a triple-zeta basis with diffuse functions (quadruple zeta for CCSD(T)), on ωB97X-D3(BJ) structures, with a shared spin–orbit shift and, unless the value is vertical, zero-point energy. A member may never have been made. Each ion has the lowest form that any start reached. Other isomers weren't searched for, and may lie lower. The check that follows covers only the members that are marked as within it. On 23 measured adiabatic ionisation energies of transition metals' compounds (small oxides, carbonyls, Cp compounds and three monofluorides), ωB97M-V is off by a mean of 0.22 eV (2.9%), which passes the limit of 5% that was set beforehand, as do its trends."], "members": [{"member": "MoOCl (X = O)", "ωB97M-V": 8.26, "PBE0-D3(BJ)": 8.33, "r²SCAN-D4": 8.37, "B2GP-PLYP-D3(BJ)": 8.21, "CCSD(T)": 8.35}, {"member": "MoSCl (X = S)", "note": "In the reference determinant of CCSD(T), MoSCl⁺ is a mixture of spins (⟨S²⟩ is 2.18, against 2.00 for a pure triplet), which makes CCSD(T) and B2GP-PLYP-D3(BJ) less sure.", "ωB97M-V": 8.26, "PBE0-D3(BJ)": 8.28, "r²SCAN-D4": 8.25, "B2GP-PLYP-D3(BJ)": 8.21, "CCSD(T)": 8.27}, {"member": "Mo(NtBu)Cl (X = NtBu, tert-butylimido)", "note": "In the reference determinant of B2GP-PLYP-D3(BJ), Mo(NtBu)Cl⁺ is a mixture of spins (⟨S²⟩ is 2.28, against 2.00 for a pure triplet), which makes B2GP-PLYP-D3(BJ) less sure.", "ωB97M-V": 7.33, "PBE0-D3(BJ)": 7.31, "r²SCAN-D4": 7.29, "B2GP-PLYP-D3(BJ)": 7.32, "CCSD(T)": 7.41}], "agreement": {"margin": 0.05, "all methods": {"on_each_member's_sign": {"agree": 3, "disagree": 0}, "on_each_pair's_order": {"agree": 2, "disagree": 0, "too_close_to_tell": 1}}, "PBE0-D3(BJ) against ωB97M-V": {"on_each_member's_sign": {"agree": 3, "disagree": 0}, "on_each_pair's_order": {"agree": 2, "disagree": 0, "too_close_to_tell": 1}, "mean_difference": 0.0233, "mean_absolute_difference_as_percent_of_the_mean_size": 0.5, "mean_absolute_difference_in_changes_between_members_as_percent_of_their_mean_size": 9.7}, "r²SCAN-D4 against ωB97M-V": {"on_each_member's_sign": {"agree": 3, "disagree": 0}, "on_each_pair's_order": {"agree": 2, "disagree": 0, "too_close_to_tell": 1}, "mean_difference": 0.02, "mean_absolute_difference_as_percent_of_the_mean_size": 0.7, "mean_absolute_difference_in_changes_between_members_as_percent_of_their_mean_size": 16.1}, "B2GP-PLYP-D3(BJ) against ωB97M-V": {"on_each_member's_sign": {"agree": 3, "disagree": 0}, "on_each_pair's_order": {"agree": 2, "disagree": 0, "too_close_to_tell": 1}, "mean_difference": -0.0367, "mean_absolute_difference_as_percent_of_the_mean_size": 0.5, "mean_absolute_difference_in_changes_between_members_as_percent_of_their_mean_size": 4.3}, "CCSD(T) against ωB97M-V": {"on_each_member's_sign": {"agree": 3, "disagree": 0}, "on_each_pair's_order": {"agree": 2, "disagree": 0, "too_close_to_tell": 1}, "mean_difference": 0.06, "mean_absolute_difference_as_percent_of_the_mean_size": 0.8, "mean_absolute_difference_in_changes_between_members_as_percent_of_their_mean_size": 8.6}}}, {"quantity": "the adiabatic electron affinity, in eV", "methods_and_checks": ["Single points in PySCF, in a triple-zeta basis with diffuse functions (quadruple zeta for CCSD(T)), on ωB97X-D3(BJ) structures, with a shared spin–orbit shift and, unless the value is vertical, zero-point energy. A member may never have been made. Each ion has the lowest form that any start reached. Other isomers weren't searched for, and may lie lower. The check that follows covers only the members that are marked as within it. On 36 measured adiabatic electron affinities of transition metals' compounds (mostly oxides and carbonyls, with only two halides), ωB97M-V is off by a mean of 0.20 eV (9.8%), which passes the limit of 12% that was set beforehand, as do its trends."], "members": [{"member": "MoOCl (X = O)", "note": "The methods disagree on the spin of MoOCl⁻: the quintet is lower in PBE0-D3(BJ) and r²SCAN-D4, by up to 0.12 eV. The relaxed MoOCl⁻ is taken as the triplet in every method.", "ωB97M-V": 1.53, "PBE0-D3(BJ)": 1.29, "r²SCAN-D4": 1.26, "B2GP-PLYP-D3(BJ)": 1.45, "CCSD(T)": 1.51}, {"member": "MoSCl (X = S)", "ωB97M-V": 2.04, "PBE0-D3(BJ)": 2.01, "r²SCAN-D4": 1.96, "B2GP-PLYP-D3(BJ)": 1.91, "CCSD(T)": 1.92}, {"member": "Mo(NtBu)Cl (X = NtBu, tert-butylimido)", "note": "In the reference determinant of B2GP-PLYP-D3(BJ), Mo(NtBu)Cl⁻ is a mixture of spins (⟨S²⟩ is 2.17, against 2.00 for a pure triplet), which makes B2GP-PLYP-D3(BJ) less sure.", "ωB97M-V": 1.38, "PBE0-D3(BJ)": 1.01, "r²SCAN-D4": 0.9, "B2GP-PLYP-D3(BJ)": 1.34, "CCSD(T)": 1.34}], "agreement": {"margin": 0.05, "all methods": {"on_each_member's_sign": {"agree": 3, "disagree": 0}, "on_each_pair's_order": {"agree": 3, "disagree": 0}}, "PBE0-D3(BJ) against ωB97M-V": {"on_each_member's_sign": {"agree": 3, "disagree": 0}, "on_each_pair's_order": {"agree": 3, "disagree": 0}, "mean_difference": -0.213, "mean_absolute_difference_as_percent_of_the_mean_size": 12.9, "mean_absolute_difference_in_changes_between_members_as_percent_of_their_mean_size": 51.5}, "r²SCAN-D4 against ωB97M-V": {"on_each_member's_sign": {"agree": 3, "disagree": 0}, "on_each_pair's_order": {"agree": 3, "disagree": 0}, "mean_difference": -0.277, "mean_absolute_difference_as_percent_of_the_mean_size": 16.8, "mean_absolute_difference_in_changes_between_members_as_percent_of_their_mean_size": 60.6}, "B2GP-PLYP-D3(BJ) against ωB97M-V": {"on_each_member's_sign": {"agree": 3, "disagree": 0}, "on_each_pair's_order": {"agree": 3, "disagree": 0}, "mean_difference": -0.0833, "mean_absolute_difference_as_percent_of_the_mean_size": 5.1, "mean_absolute_difference_in_changes_between_members_as_percent_of_their_mean_size": 13.6}, "CCSD(T) against ωB97M-V": {"on_each_member's_sign": {"agree": 3, "disagree": 0}, "on_each_pair's_order": {"agree": 3, "disagree": 0}, "mean_difference": -0.06, "mean_absolute_difference_as_percent_of_the_mean_size": 3.6, "mean_absolute_difference_in_changes_between_members_as_percent_of_their_mean_size": 15.2}}}, {"quantity": "the peak of the total cross section for ionisation by electrons, in Å²", "methods_and_checks": ["The binary-encounter-Bethe (BEB) model, on PySCF's Hartree–Fock orbitals with its threshold moved to DFT's ionisation energy, or on G₀W₀'s levels from ωB97X-D3(BJ). Both have core potentials beyond Ne. On 1 measured peak cross section of a transition metal's compound, BEB on Hartree–Fock's levels is off by 0.30 Å² (2.0%), but that is too few to judge."], "members": [{"member": "MoOCl (X = O)", "BEB on Hartree–Fock's levels": 8.7, "BEB on G₀W₀'s levels": 10.0}, {"member": "MoSCl (X = S)", "BEB on Hartree–Fock's levels": 11.3, "BEB on G₀W₀'s levels": 12.9}, {"member": "Mo(NtBu)Cl (X = NtBu, tert-butylimido)", "BEB on Hartree–Fock's levels": 19.7, "BEB on G₀W₀'s levels": 22.9}], "agreement": {"BEB on G₀W₀'s levels against BEB on Hartree–Fock's levels": {"on_each_member's_sign": {"agree": 3, "disagree": 0}, "on_each_pair's_order": {"agree": 3, "disagree": 0}, "mean_difference": 2.03, "mean_absolute_difference_as_percent_of_the_mean_size": 15.4, "mean_absolute_difference_in_changes_between_members_as_percent_of_their_mean_size": 17.3}}}, {"quantity": "the mean static electronic polarisability, in Å³", "methods_and_checks": ["ωB97M-V without its VV10 term, in PySCF, with all electrons in x2c-TZVPPall and diffuse functions. The polarisability is the electronic part alone, from the dipole in small static fields. The check that follows covers only the members that are marked as within it. On 16 measured polarisabilities (of hydrides, halides, three metallocenes and OsO4), ωB97M-V is off by a mean of 0.31 Å³ (3.6%), which passes the limit of 6% that was set beforehand, as do its trends."], "members": [{"member": "MoOCl (X = O)", "ωB97M-V": 9.24}, {"member": "MoSCl (X = S)", "ωB97M-V": 12.1}, {"member": "Mo(NtBu)Cl (X = NtBu, tert-butylimido)", "ωB97M-V": 18.3}]}]}